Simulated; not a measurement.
{"formula": "GaAs", "space_group": "F-43m", "property": "point defect", "of": {"defect": "Zr on Ga's site"}, "method": {"name": "r²SCAN supercell at one k-point, searched from several starting structures in PBEsol, corrected for its size, and set against HSE06's band edges, with the energies of the states that are stable or nearly so from a larger supercell of 128 atoms", "program": "VASP 6.6.1, with our DFT code for the band edges and the permittivity, and pydefect 0.10.1 for the correction", "known_error": "Twenty donors' levels were 0.15 eV from measured ones on average, but the seven deeper than 0.1 eV were 0.4 off and the worst 1.4; formation energies were 0.5 eV off for Schottky and Frenkel pairs, nearly all in halides, and a like calculation of neutral oxygen vacancies was 0.8 eV off; those tests had no larger supercell."}, "notes": ["Where Zr has a partly filled d or f shell, its levels are less sure, since r²SCAN misplaces such a shell.", "Only the nearest neighbours are listed, so longer bonds may be left out."], "caution": "Some of these results are doubtful; see the notes after them.", "values": {"host_band_gap_eV": 1.35, "stable_charges": [1, 0], "transition_levels": [{"charges": "+1/0", "above_valence_band_eV": 1.05, "below_conduction_band_eV": 0.31}], "formation_energy_with_fermi_level_at_valence_band_top_eV": {"+1": 1.59, "0": 2.63, "-1": 4.37}, "formation_energy_with_fermi_level_in_mid_gap_eV": 2.26, "growth_for_these_energies": {"favours_the_defect": "most", "chemical_potentials_from_elements_at_0_K_eV": {"Zr": -2.45, "Ga": -0.69}, "in_equilibrium_with": ["solid ZrAs from the Materials Project"]}, "unpaired_electrons": {"+1": 0, "0": 1}, "capture_of_a_carrier": {"charge_before": 0, "captures": "hole", "zero_phonon_line_eV": 1.05, "relaxation_energy_eV": 0.1, "mean_phonon_energy_meV": null, "huang_rhys_factor": null, "classical_barrier_to_nonradiative_capture_eV": null, "emission_peak_if_radiative_eV": 0.95, "emission_width_at_300_K_eV": 0.17}}, "structure": {"cell": {"a": 5.666}, "sites": [["Ga", "4a", 0, 0, 0], ["As", "4c", 0.25, 0.25, 0.25]], "relaxed_in": "r²SCAN", "starting_structure": "a measured one from the Crystallography Open Database"}, "ground_state": {"method": "r²SCAN", "program": "our DFT code", "energy_above_hull_meV_per_atom": 0, "magnetic_order": "none"}, "notes_on_the_results": {"notes": ["Charges from +1 to −3 were calculated, in a supercell of 54 atoms whose images lie 12.0 Å apart. There, at one mean-value k-point, away from Γ, VASP relaxed 22 defect structures with PBEsol, and then, with r²SCAN, the best at each charge that the defect held. A relaxation stops, often at its first step in the second functional, once it is predicted to gain under 4 meV more in the first or 8 meV in the second, and that gain is counted. One that runs out of steps may have up to 50 meV left. The size correction (after Kumagai and Oba) uses a static permittivity of 13.6.", "Aligned by the mean electrostatic potential, HSE06's valence-band top lies 0.16 eV below r²SCAN's, and its conduction-band bottom 0.25 eV above r²SCAN's, whose gap is 0.94 eV with the supercell's settings. Unless it is said below, a deep level stays put while those edges move, so its depth changes by that edge's shift.", "With r²SCAN, VASP also relaxed the states that are stable or nearly so in a larger supercell, of 128 atoms whose images lie 16.0 Å apart, and corrected them likewise. That changed their energies by −0.05 eV at +1, −0.08 eV at 0 and −0.06 eV at 0 with the electron trapped. The results include those changes, while the structures, the relaxation that follows a capture and any other state's energy are the first cell's. Counting from the valence-band top, the first cell alone gave (+1/0) at 1.08 eV.", "No negative state was found to be stable in the gap (though the crossing (0/−1) lies only 0.38 eV inside the conduction band).", "At a charge of +1, it has 4 As at 2.60 Å, where Ga had 4 As at 2.45 Å. At a charge of 0, with one unpaired electron and 77% of the atoms' spin on one Zr, it has 4 As at 2.59 to 2.62 Å, where Ga had 4 As at 2.45 Å.", "At a charge of 0 the defect can capture a hole from the valence-band top, which frees 1.05 eV. The atoms then move, by 1.4 amu^½ Å in mass-weighted distance, and give 0.10 eV to phonons, so the emission peaks at 0.95 eV. Of that relaxation, 0.03 eV is the correction for the cell's size, mostly for the ions' polarisation beyond it. The motion and its forces are only those within the cell. They relax too little within the cell for the phonons' energy to be told from noise, but by a classical estimate the band is 0.17 eV wide at half its height at 300 K. As it came, that energy is 27 meV, for a Huang–Rhys factor of 3.7, which is only for information. The two states' parabolas cross 2.2 eV up, which is the classical barrier to capture without light. Any error in HSE06's gap passes into these energies. This isn't the light of a transition within Zr's own d or f shells, which wasn't calculated. With so little relaxation the barrier can't be told from noise either. In our tests in GaN, this method's emission peaks were 0.15 to 0.9 eV too low.", "With the Fermi level at the valence-band top, the formation energy is 6.48 eV at a charge of −2 and 8.55 eV at −3. By these runs those charges are never stable, and in a larger cell the defect may not keep them.", "The functionals r²SCAN, HSE06 and DD-RSH-CAM agree that this defect can turn positive (a donor level), and that it is stable at a charge of +1 and 0. A level counts here however deep it is, and needn't dope the crystal. The one level that can be compared is (+1/0): r²SCAN, HSE06 and DD-RSH-CAM put it 78%, 83% and 76% of the way up their gaps, and differ by 7% of the gap. These results aren't independent: each hybrid starts from r²SCAN's structures and spins and tries no other charge, and r²SCAN takes HSE06's band edges.", "Across a series of dopants on Ga's site in this crystal, r²SCAN, HSE06 and DD-RSH-CAM mostly agree on the trend of the levels that all three give as values. Among 19 dopants, 142 pairs of those levels have the same charges and lie at least 5% of the gap apart in some functional, and all three put 128 of these pairs in the same order. That leaves out any level that one of them doesn't settle, on which they may agree less. On whether a dopant can turn positive, negative, both or neither anywhere in the gap, they agree for 26 of the 29 whose stable charges all three give.", "The remaining notes are on the crystal's structure and ground state.", "At its size, the gap in r²SCAN is typically 20 to 40% too narrow, by our tests, and can be under half the real one."]}, "run_times": {"this_property": ["Our DFT code, r²SCAN single point (2 atoms, 6×6×6 k-mesh): 3 s on 4 vCPUs (AMD EPYC).", "Our DFT code, HSE06 single point with band energies (2 atoms, 7×7×7 k-mesh, bands at 1 k-point): 8 s on 16 vCPUs (AMD EPYC).", "Our DFT code, r²SCAN single point with band energies (2 atoms, 7×7×7 k-mesh, bands at 4 k-points): 4 s on 4 vCPUs (AMD EPYC).", "Our DFT code, r²SCAN DFPT Γ-point phonons, permittivity and Born charges with their ground state (2 atoms, 8×8×8 k-mesh, further k-points of its own for the field's response): 16 s on 4 vCPUs (Intel Xeon).", "pydefect, finite-size charge corrections, 35 runs: 1 to 4 s each on 4 vCPUs (AMD EPYC), summing to 73 s.", "Its runs, timed or not, include those on the perfect crystal, and any on an element, but not those behind its hull of competing phases."]}}